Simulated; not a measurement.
{"property": "binding of a point defect to a dislocation", "host": "Ge", "host_structure": "diamond-cubic", "dislocation": "90° Shockley partial", "burgers_vector": "1/6⟨112⟩, 2.32 Å long", "line": "⟨110⟩", "glide_plane": "{111}", "form": "glide set, with the single-period reconstruction, which in r²SCAN lies 0.05 eV/Å above the lowest form found", "defect": "interstitial F", "series": ["Interstitials at the 90° Shockley partial (single period) in Ge, by defect", "Interstitial F at the dislocations of Ge, by dislocation", "Interstitial F at the 90° Shockley partial (single period) in diamond-cubic elements, by host"], "definition": "The defect's energy in the perfect crystal less that at its best place found at the core, each over the same cell without it, so that a positive value means attraction. The defect is defined by the atoms added and removed, and may take any shape. The main value has the Fermi level at the middle of each method's own gap, and on each side the charge that HSE06 makes stable there, among those found. The cores' own bands keep their filling.", "cell": "A periodic cell of 576 atoms, 16.1 Å long along the line, has two straight dislocations of opposite sign, joined by a ribbon of intrinsic stacking fault. Each lies 20 Å from the nearest other, and the cell was strained to cancel its mean stress, except along the line. One dislocation takes the defect.", "method": "Plane-wave PAW DFT in our DFT code, at 0 K, with no vibrations or spin–orbit coupling. Every run has a cutoff of 330 eV (the middle of its fade, and below the program's default for many elements), with our DFT code's larger frozen core for Ge, and Gaussian smearing of 0.01 eV. r²SCAN relaxed the structures, at its own lattice. The values in HSE06 and a dielectric-dependent r²SCAN hybrid (5.6% exact exchange, which is 1/ε∞ in r²SCAN) are single points on those. Each supercell's energy follows our DFT code's search for lower electronic states, magnetic ones included. The reference is a perfect supercell of 576 atoms with the same length along the line. Forces are under 0.02 eV/Å, at the k-point (¼, ¼, ¼). Charged cells have Kumagai and Oba's correction, with r²SCAN's static permittivity (a mean of 17.7), and the two cells are aligned by the potential at the atoms farthest from the cores. A charge counts only where our own test finds its carriers bound to the defect, and not spread through the cell or along a core. A carrier that only a hybrid's own relaxation would trap is missed.", "search": "At the core the learned potential PET-MAD made 96 relaxations, from unlike hollows and other places and from random leaps. At each charge of the main search another learned potential relaxed 76 starts. DFT relaxed 32 structures: the lowest of those, and at other charges its own lowest, and some from forms that were found for like defects or in other cells. The perfect crystal was searched likewise, with 12 in DFT.", "known_errors": "This kind of calculation missed its small check against measurements. In Si, r²SCAN binds neutral O 44% and neutral B 90% more strongly than measured, and neutral Au 53% more weakly, though measurements average over sites. A weaker check of sites, mostly against images of nitride alloys, passed with 9 of 10: in eight cases in GaN, AlN and diamond (four from one experiment) r²SCAN puts the solute on the observed side of the core, as its size alone would, and in GaN it picks the dislocation that gathers more Al, but not the one that gathers more Mg. Binding energies in other hosts, and the charge levels, are unchecked. In 15 repeats, a cell with 1.8 times the atoms changed r²SCAN's binding by 0.025 eV (3%) on average, and by up to 0.08 eV (20%) for a charged dopant in GaAs. In 5, a longer line changed it by 0.016 eV (1%) on average. In 29 random cases, two searches from different seeds, one twice as wide and neither with exchanges of atoms, gave main values within 0.05 eV in 25. For a vacancy and an interstitial in SiC they differed by 0.6 and 0.7 eV (19 and 66%). In 6 cases the energy at some charge differed by over 0.1 eV, so the other charges and the levels are less sure. On 67 bindings in 14 semiconductors, r²SCAN in VASP differed by 0.024 eV (2%) on average, and at most by 0.18 eV (43%), for Cu in InP. That leaves out five in which VASP ended in another spin state, and those in which it gave no value. In 58 tests of r²SCAN, PBEsol and RPBE on small cells, these settings gave forces within 0.5% of those at 600 eV with the default cores.", "doubts": ["Some of these results are doubtful; see the notes after them."], "charge": {"at_the_core": -1, "in_the_perfect_crystal": -1}, "binding_energy_eV": {"r²SCAN": 0.66, "HSE06": 0.63, "dielectric-dependent r²SCAN hybrid": 0.66}, "agreement": "All find attraction. They span 0.03 eV, or 5% of their mean size.", "by_charge": {"+3": {"r²SCAN at the core": "leaves holes in a band", "r²SCAN in the perfect crystal": "leaves holes in a band"}, "+2": {"r²SCAN at the core": "leaves holes in a band", "r²SCAN in the perfect crystal": "leaves holes in a band"}, "+1": {"r²SCAN at the core": "2 Ge at 1.93–2.01 Å, 0.0 μB", "r²SCAN in the perfect crystal": "2 Ge at 1.90 Å, 0.0 μB, and metastable, as freeing carriers to a band gains 0.15 eV"}, "0": {"r²SCAN at the core": "2 Ge at 1.92–2.02 Å, 1.0 μB, and metastable, as freeing carriers to a band gains 0.21 eV", "r²SCAN in the perfect crystal": "leaves holes in a band"}, "−1": {"r²SCAN at the core": "1 Ge at 1.98 Å, 0.0 μB", "r²SCAN in the perfect crystal": "10 Ge at 2.42–2.87 Å, 0.0 μB", "binding_eV": {"r²SCAN": 0.66, "HSE06": 0.63}}, "−2": {"r²SCAN at the core": "leaves electrons in a band", "r²SCAN in the perfect crystal": "not calculated"}, "−3": {"r²SCAN at the core": "leaves electrons in a band", "r²SCAN in the perfect crystal": "not calculated"}}, "charge_levels": {"about": "Transitions between the charges that count, in eV above the perfect crystal's valence edge, so with no shallow, hydrogen-like ones. HSE06 has only the charges that r²SCAN makes stable, or nearly so, in or near its gap, at the core or in the crystal. The core's are given only within the window in which the clean core stays neutral, as judged by the clean array's bands and by opening a bond to trap two carriers.", "r²SCAN": {"crystal's_gap": 0.34, "in_the_perfect_crystal": "none found", "window": [0.02, 0.25], "at_the_core": "none found", "binding_eV_with_the_Fermi_level_at_the_window's_ends": [0.66, 0.66]}, "HSE06": {"crystal's_gap": 0.77, "in_the_perfect_crystal": {"+1/−1": 0.14}, "window": [0.04, 0.61], "at_the_core": {"+1/−1": 0.23}, "binding_eV_with_the_Fermi_level_at_the_window's_ends": [0.8, 0.63]}}, "by_place": {"about": "r²SCAN's binding at each unlike place that it relaxed, with the charge −1 there and in the perfect crystal.", "columns": ["x from the core's middle (Å)", "y", "the clean site's volume (% over the crystal's)", "nearest atoms", "binding (eV)"], "rows": [[-0.2, 1.2, 2.5, "1 Ge at 1.98 Å", 0.66], [3.5, -0.3, 0.1, "1 Ge at 1.80 Å", 0.45], [-3.1, -0.3, 0.5, "1 Ge at 1.80 Å", 0.41], [-1.0, 0.2, 1.8, "2 Ge at 1.91–2.05 Å", 0.19], [1.4, 0.2, 1.3, "2 Ge at 1.91–2.04 Å", 0.17], [-0.4, 2.7, 4.8, "2 Ge at 1.94–1.96 Å", 0.07]]}, "structures_in_r²SCAN": {"about": "Of the main states. Atoms are given in Å from the guest, with z along the line, and at the core y normal to {111}. The crystal's nearest neighbours are 2.46 Å apart. An interstitial's clean site is the six nearest atoms of the clean cell. A Löwdin charge depends on its basis, and suits only a comparison of the two places.", "clean_core": {"period_ang": 4.02, "in_8.03_ang_of_line": {"rings_of_3_4_5_or_7_atoms": {"5": 2, "7": 6}, "atoms_without_their_four_usual_neighbours": {}}, "shortest_and_longest_bonds_ang": {"Ge–Ge": [2.4, 2.56]}, "least_and_greatest_bond_angle_deg": [96, 134]}, "at_the_core": {"ang_from_the_core's_middle": 1.2, "side": "away from the extra half-plane (stretched)", "clean_site's_Voronoi_volume_percent_over_the_crystal's": 2.5, "electron's_potential_energy_at_the_clean_site_over_the_far_atoms'_eV": -0.02, "nearest_atoms": "1 Ge at 1.98 Å", "host_atoms_that_moved_over_0.3_bonds": 0, "Lowdin_charge_e": -0.55, "moment_added_to_the_cell_muB": 0.0, "charge_correction_eV": 0.04, "atoms": ["F 0.00 0.00 0.00", "Ge -0.79 -1.77 -0.40", "Ge 2.21 1.46 0.19", "Ge -2.02 -1.01 1.68", "Ge 2.61 -0.98 0.50", "Ge -1.55 1.43 2.00", "Ge 1.56 -1.98 -1.45", "Ge -1.51 1.49 -2.04", "Ge 0.93 2.24 -1.85", "Ge -1.90 -0.95 -2.37", "Ge 0.90 2.20 2.16", "Ge -2.68 2.33 0.00", "Ge 1.54 -1.93 2.60", "Ge -0.85 -1.95 3.57"]}, "in_the_perfect_crystal": {"nearest_atoms": "10 Ge at 2.42–2.87 Å", "host_atoms_that_moved_over_0.3_bonds": 0, "Lowdin_charge_e": -0.58, "moment_added_to_the_cell_muB": 0.0, "charge_correction_eV": 0.04, "atoms": ["F 0.00 0.00 0.00", "Ge 0.00 2.42 0.00", "Ge 1.15 -0.81 -1.98", "Ge -2.29 -0.81 0.00", "Ge 1.15 -0.81 1.98", "Ge -2.34 1.65 0.00", "Ge 1.17 1.65 -2.02", "Ge -1.17 -1.66 -2.02", "Ge 1.17 1.65 2.03", "Ge -1.17 -1.66 2.03", "Ge 2.34 -1.66 0.00"]}}, "notes_on_the_results": {"doubts": ["With the guest taken out again, the dislocation relaxed up to 0.39 eV below the clean cell in r²SCAN. In every method such a fall is taken off the binding of each state whose core has changed in that way, which the main one's hasn't. A state that is only about halfway there is unsure by the whole fall, and a level includes any difference between its two charges' falls.", "Our DFT code warned of gap_may_close in HSE06 and the dielectric-dependent r²SCAN hybrid."]}, "run_times": ["r²SCAN relaxation of the host alone in the dipole's cell, with a search for lower electronic states, in our DFT code (576 atoms): 386 s on 32 vCPUs (AMD EPYC).", "a search of a defect's sites and shapes, with the learned potential PET-MAD, 2 runs (576 atoms): 425 to 459 s each on 16 vCPUs (AMD EPYC).", "r²SCAN relaxation of the defect in the dipole's cell, with a search for lower electronic states, in our DFT code, 32 runs (577 atoms): 31 to 72 s each on one H100.", "relaxations with a learned potential, and not DFT, 13 runs (577 atoms): 4 to 15 s each on one shared H100.", "r²SCAN relaxation of the host after the guest has left, in the dipole's cell, with a search for lower electronic states, in our DFT code, 3 runs (576 atoms): 29 to 35 s each on one H100.", "HSE06 single point of the defect in the dipole's cell, with a search for lower electronic states, in our DFT code, 3 runs (577 atoms): 54 to 57 s each on one H100.", "HSE06 single point of the host alone in the dipole's cell, with a search for lower electronic states, in our DFT code (576 atoms): 48 s on one H200.", "r²SCAN relaxation of carriers that the clean core traps, in the dipole's cell, with a search for lower electronic states, in our DFT code, 2 runs (576 atoms): 402 to 1,248 s each on 32 vCPUs (AMD EPYC).", "dielectric-dependent r²SCAN hybrid single point of the defect in the dipole's cell, with a search for lower electronic states, in our DFT code, 2 runs (577 atoms): 69 s each on one H100.", "dielectric-dependent r²SCAN hybrid single point of the host alone in the dipole's cell, with a search for lower electronic states, in our DFT code (576 atoms): 57 s on one H200.", "r²SCAN relaxation of the host alone in the perfect supercell, with a search for lower electronic states, in our DFT code (576 atoms): 359 s on 32 vCPUs (AMD EPYC).", "r²SCAN relaxation of the defect in the perfect supercell, with a search for lower electronic states, in our DFT code, 9 runs (577 atoms): 547 to 1,699 s each on 32 vCPUs (AMD EPYC, Intel Xeon).", "r²SCAN relaxation of the defect in the perfect supercell, with a search for lower electronic states, in our DFT code, 3 runs (577 atoms): 34 to 46 s each on one H100.", "HSE06 single point of the defect in the perfect supercell, with a search for lower electronic states, in our DFT code, 2 runs (577 atoms): 55 s each on one H200.", "HSE06 single point of the host alone in the perfect supercell, with a search for lower electronic states, in our DFT code (576 atoms): 46 s on one H200.", "dielectric-dependent r²SCAN hybrid single point of the defect in the perfect supercell, with a search for lower electronic states, in our DFT code (577 atoms): 63 s on one H200.", "dielectric-dependent r²SCAN hybrid single point of the host alone in the perfect supercell, with a search for lower electronic states, in our DFT code (576 atoms): 62 s on one H200."]}